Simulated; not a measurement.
{"material": "amorphous SiO₂/largely crystalline HfO₂ with an oxide layer of 75% B and 25% Pm", "family": "dipole layers between amorphous silica and largely crystalline hafnia", "design": {"dopant": "B", "codopant": "Pm", "share": 25}, "added_cations_1e14_per_cm2": {"B": 5.44, "Pm": 1.81}, "method": "Learned potentials made this structure. NEP89 quenched the two films, and PET-MAD relaxed them, and then, with every mass set to 25 u, melted the middle of the stack at 5000 K, held it at 3200 K for 4.5 ps, cooled it to 1400 K in 9 ps and then to 100 K, and relaxed it. r²SCAN in our DFT code at 500 eV (PAW, Γ point, dipole correction) then relaxed it for up to 12 steps, towards 0.12 eV/Å. Atoms tagged 0 stayed where the potentials put them, and those tagged 2 moved as one body. The undoped stacks' and crystalline oxides' values were calculated beforehand in our DFT code, with the same PAW files. A threshold shift is the vacuum step of a blank, which is the same stack with a layer of HfO₂, less this stack's. The learned potential is poor for open 4f shells, so it melted La in place of Pm, and only the DFT relaxation tells the two apart. There Pm is trivalent, with its 4f electrons held in the core, so their levels are left out of the gap.", "check_against_measurements": "This method missed its check: for six elements, differences between mean shifts were 0.32 V off, where 0.25 was allowed and predicting no change gives 0.44. That supports a large change's direction, and not its size. The other quantities are unchecked. No measured shift was compared for B. No measured shift was compared for Pm.", "limits": "There is no silicon channel, gate metal or fixed charge, and the layer was put at the interface by hand. The potentials have no explicit long-range electrostatics. PET-MAD's energies favour large dipoles more than r²SCAN's do, so it probably exaggerates differences between layers. The slab's free faces can set its gap. The melt's height is fixed by an assumed volume for each oxide, which the added thickness mostly repeats.", "note": "This is one small glass. Its step scatters from glass to glass by 0.6 to 1.2 V, depending on the layer, so only the mean of many is a prediction. A state's shares are as our DFT code divides it among the atoms, and another division would give other shares.", "caution": "Some of these results are doubtful; see the notes after them.", "zero_of_the_shifts": "The blank only adds HfO₂ to HfO₂, which should shift nothing, yet its vacuum step lies 0.26 ± 0.05 V from that of the stack with no layer, for an unknown cause. So the zero of these shifts is unsure by about that much, and those from the blank were mostly more negative than the measured ones.", "threshold_shift_of_all_cells_V": {"mean": -0.311, "standard_error": 0.077, "cells": 128, "mean_from_the_stack_with_no_layer": -0.047}, "r2SCAN": {"vacuum_step_hafnia_less_silica_eV": -0.33, "slab_gap_eV": 3.592, "highest_filled_state_shares": {"O": 0.95, "Si": 0.0, "Hf": 0.05, "B": 0.0, "Pm": 0.0}, "lowest_empty_state_shares": {"O": 0.47, "Si": 0.0, "Hf": 0.5, "B": 0.01, "Pm": 0.02}, "threshold_shift_V": -1.288, "largest_force_left_eV_per_angstrom": 0.103, "dopants": {"B": {"effective_coordination_number": 3.04, "oxygen_bond_angstrom": 1.386, "share_of_its_oxygens_on_Si": 0.25, "share_of_its_oxygens_on_Hf": 0.62}, "Pm": {"effective_coordination_number": 4.07, "oxygen_bond_angstrom": 2.278, "share_of_its_oxygens_on_Si": 0.22, "share_of_its_oxygens_on_Hf": 0.56}}, "Si_O_Si_bridges": 44, "oxygens_on_one_Si": 8, "O_O_bonds": 0}, "structure_from_the_learned_potentials": {"cell_angstrom": [10.5, 10.5, 29.0], "elements": "O O O O Si O Si O O O O O Si O O Si Si Si O Si Si O O O Si O Si O O Si O O O Si O O O O O Si Si O O Si O O O O O Si Si O O O O O O Si Si O Si O O O Si Si O O Si O O Si O O Hf Hf O O O O O O O O O Hf Hf O Hf O Hf Hf Hf Hf O O Hf O Hf O O O O O O O O Hf Hf O Hf Hf Hf O O O Hf O O O O O O Hf O Hf O O O O O O Hf Hf O O O Hf O O O O Hf Hf O O B O O B O B O O B O Pm O O O B O B Pm", "tags": "10110000110111101011100100001110110111110001000101110100000011100101001011211212112221121211122221221211121222221122222121121111121221211112221211111111111111111111", "positions_angstrom": [[3.374, 7.484, 10.899], [8.443, 6.073, 7.952], [6.01, 4.759, 12.418], [5.396, 0.166, 12.25], [9.724, 2.888, 8.434], [2.887, 0.908, 8.138], [4.263, 3.494, 7.106], [10.034, 6.24, 5.942], [0.708, 8.804, 10.349], [9.668, 10.172, 13.958], [4.219, 4.968, 6.439], [9.815, 6.574, 10.377], [3.546, 1.795, 9.34], [5.444, 6.151, 10.28], [3.825, 3.39, 12.342], [7.697, 0.242, 5.964], [0.216, 3.057, 13.2], [8.454, 5.959, 6.319], [7.226, 1.621, 11.174], [2.576, 3.642, 11.311], [4.569, 4.596, 13.156], [3.634, 6.554, 8.301], [2.22, 6.694, 6.137], [1.818, 9.655, 15.169], [1.938, 1.7, 7.052], [7.77, 4.581, 5.729], [6.352, 8.117, 6.223], [4.83, 7.526, 6.079], [7.395, 6.897, 12.225], [6.035, 0.516, 10.84], [9.453, 2.613, 12.246], [3.028, 2.708, 6.35], [8.913, 8.817, 9.098], [8.994, 5.563, 9.401], [8.655, 2.882, 7.246], [9.323, 1.891, 9.648], [9.149, 6.62, 14.397], [0.956, 1.81, 13.924], [2.477, 2.244, 10.482], [8.845, 1.613, 11.161], [7.491, 9.409, 8.606], [9.236, 10.458, 5.52], [0.541, 7.594, 8.037], [0.133, 7.594, 11.286], [6.641, 9.567, 5.491], [3.904, 3.24, 8.698], [10.012, 4.357, 9.068], [6.721, 9.826, 9.966], [6.643, 8.289, 7.806], [3.856, 6.266, 9.905], [6.649, 5.753, 11.311], [1.236, 6.884, 12.194], [7.672, 0.173, 7.598], [9.569, 8.373, 12.366], [0.144, 10.117, 7.805], [0.609, 8.67, 5.636], [5.844, 3.1, 6.935], [0.024, 8.908, 8.885], [0.727, 7.261, 6.437], [7.322, 1.73, 5.411], [8.337, 7.528, 13.396], [1.233, 3.838, 12.171], [2.959, 4.986, 10.44], [1.306, 0.767, 5.88], [0.179, 10.134, 6.174], [2.829, 7.206, 12.41], [0.671, 2.4, 7.853], [1.541, 5.558, 15.633], [3.73, 6.478, 6.703], [7.495, 7.1, 5.677], [4.889, 1.128, 9.869], [7.357, 3.101, 6.318], [7.638, 0.651, 14.773], [5.159, 1.983, 19.751], [7.363, 7.169, 23.161], [9.408, 2.168, 18.22], [7.923, 3.302, 18.912], [8.511, 1.919, 23.588], [9.341, 1.725, 16.054], [8.837, 3.67, 21.776], [4.475, 0.266, 17.982], [8.033, 7.419, 18.6], [3.26, 5.415, 23.586], [0.863, 3.666, 21.583], [0.824, 8.918, 23.541], [0.984, 10.469, 19.5], [3.382, 1.966, 18.094], [8.512, 8.917, 23.589], [6.033, 3.821, 19.336], [6.111, 3.671, 21.576], [4.684, 9.058, 16.9], [0.734, 0.737, 15.582], [6.114, 7.273, 19.236], [7.363, 3.669, 23.162], [3.266, 8.922, 23.585], [6.07, 8.92, 23.53], [4.702, 8.921, 22.055], [10.264, 6.724, 17.602], [9.954, 8.919, 22.066], [3.265, 1.919, 23.584], [10.093, 5.624, 19.984], [3.582, 3.669, 21.768], [10.085, 3.99, 14.326], [9.998, 8.917, 19.774], [1.993, 8.831, 18.983], [3.587, 7.17, 21.776], [3.37, 7.957, 15.698], [4.702, 1.921, 22.055], [7.366, 0.168, 23.162], [0.821, 1.92, 23.543], [9.954, 1.92, 22.068], [2.116, 3.668, 23.165], [6.021, 0.142, 19.394], [3.666, 5.979, 13.105], [8.835, 7.172, 21.77], [6.066, 5.42, 23.533], [2.116, 7.169, 23.166], [6.113, 7.168, 21.574], [0.865, 7.172, 21.582], [4.623, 5.455, 19.88], [3.586, 0.172, 21.768], [5.128, 8.922, 19.988], [10.075, 3.986, 17.521], [2.12, 0.169, 23.167], [2.189, 1.703, 16.557], [8.81, 5.4, 18.534], [9.383, 0.103, 11.572], [10.183, 1.713, 19.927], [7.648, 8.852, 14.0], [0.818, 5.423, 23.534], [7.911, 0.538, 18.697], [8.508, 5.422, 23.585], [4.699, 5.419, 22.057], [10.133, 5.342, 15.744], [6.07, 1.922, 23.529], [7.068, 5.497, 19.634], [4.979, 7.08, 17.605], [0.856, 7.18, 19.292], [7.176, 2.739, 15.683], [8.838, 0.169, 21.776], [0.864, 0.168, 21.586], [6.113, 0.168, 21.576], [8.695, 9.257, 17.986], [9.95, 5.422, 22.061], [8.787, 9.412, 16.056], [10.491, 0.24, 17.717], [3.452, 5.135, 19.178], [4.713, 4.106, 14.658], [2.331, 1.427, 19.507], [9.564, 9.844, 12.652], [5.014, 10.107, 15.344], [2.672, 8.686, 14.763], [6.507, 9.163, 17.912], [7.91, 4.944, 16.513], [8.391, 9.824, 14.773], [5.886, 3.904, 17.279], [5.341, 1.338, 14.115], [3.605, 3.976, 18.433], [7.759, 5.074, 10.34], [2.874, 8.466, 13.407], [7.023, 3.92, 16.487], [2.425, 5.946, 18.986], [8.11, 1.729, 15.492], [3.612, 5.562, 16.223]]}, "structure_after_r2SCAN": {"cell_angstrom": [10.5, 10.5, 29.0], "elements": "O O O O Si O Si O O O O O Si O O Si Si Si O Si Si O O O Si O Si O O Si O O O Si O O O O O Si Si O O Si O O O O O Si Si O O O O O O Si Si O Si O O O Si Si O O Si O O Si O O Hf Hf O O O O O O O O O Hf Hf O Hf O Hf Hf Hf Hf O O Hf O Hf O O O O O O O O Hf Hf O Hf Hf Hf O O O Hf O O O O O O Hf O Hf O O O O O O Hf Hf O O O Hf O O O O Hf Hf O O B O O B O B O O B O Pm O O O B O B Pm", "tags": "10110000110111101011100100001110110111110001000101110100000011100101001011211212112221121211122221221211121222221122222121121111121221211112221211111111111111111111", "positions_angstrom": [[3.342, 7.503, 10.848], [8.443, 6.073, 7.952], [5.945, 4.774, 12.397], [5.3, 0.2, 12.203], [9.724, 2.888, 8.434], [2.887, 0.908, 8.138], [4.263, 3.494, 7.106], [10.034, 6.24, 5.942], [0.701, 8.799, 10.343], [9.5, 10.261, 13.837], [4.219, 4.968, 6.439], [9.758, 6.576, 10.372], [3.528, 1.797, 9.333], [5.392, 6.098, 10.234], [3.719, 3.455, 12.263], [7.697, 0.242, 5.964], [0.049, 3.184, 13.027], [8.454, 5.959, 6.319], [7.144, 1.624, 11.071], [2.476, 3.674, 11.222], [4.48, 4.636, 13.089], [3.634, 6.554, 8.301], [2.22, 6.694, 6.137], [1.602, 9.795, 14.959], [1.938, 1.7, 7.052], [7.77, 4.581, 5.729], [6.352, 8.117, 6.223], [4.83, 7.526, 6.079], [7.308, 6.934, 12.077], [5.98, 0.495, 10.808], [9.286, 2.712, 12.102], [3.028, 2.708, 6.35], [8.912, 8.815, 9.087], [8.969, 5.543, 9.402], [8.655, 2.882, 7.246], [9.282, 1.864, 9.58], [8.981, 6.772, 14.294], [0.752, 1.918, 13.727], [2.432, 2.246, 10.441], [8.75, 1.63, 11.075], [7.491, 9.409, 8.606], [9.236, 10.458, 5.52], [0.541, 7.594, 8.037], [0.089, 7.597, 11.266], [6.641, 9.567, 5.491], [3.904, 3.24, 8.698], [10.012, 4.357, 9.068], [6.694, 9.798, 9.959], [6.643, 8.289, 7.806], [3.815, 6.268, 9.885], [6.597, 5.721, 11.255], [1.19, 6.87, 12.158], [7.672, 0.173, 7.598], [9.516, 8.42, 12.286], [0.144, 10.117, 7.805], [0.609, 8.67, 5.636], [5.844, 3.1, 6.935], [0.024, 8.908, 8.885], [0.727, 7.261, 6.437], [7.322, 1.73, 5.411], [8.195, 7.625, 13.248], [1.099, 3.908, 11.993], [2.876, 5.01, 10.362], [1.306, 0.767, 5.88], [0.179, 10.134, 6.174], [2.77, 7.263, 12.35], [0.671, 2.4, 7.853], [1.429, 5.632, 15.432], [3.73, 6.478, 6.703], [7.495, 7.1, 5.677], [4.857, 1.093, 9.812], [7.357, 3.101, 6.318], [7.394, 0.797, 14.434], [4.801, 2.247, 19.464], [7.019, 7.419, 22.836], [9.077, 2.384, 17.917], [7.642, 3.54, 18.647], [8.167, 2.169, 23.264], [9.062, 1.916, 15.734], [8.493, 3.92, 21.451], [4.202, 0.572, 17.658], [7.736, 7.635, 18.301], [2.916, 5.666, 23.262], [0.519, 3.916, 21.259], [0.48, 9.168, 23.217], [0.694, 10.723, 19.188], [3.103, 2.259, 17.804], [8.168, 9.167, 23.265], [5.769, 4.045, 19.077], [5.768, 3.921, 21.252], [4.261, 9.202, 16.791], [0.472, 0.849, 15.374], [5.826, 7.508, 18.996], [7.019, 3.919, 22.838], [2.922, 9.173, 23.261], [5.726, 9.17, 23.206], [4.358, 9.171, 21.731], [9.981, 6.912, 17.285], [9.61, 9.17, 21.742], [2.922, 2.17, 23.26], [9.758, 5.875, 19.66], [3.238, 3.919, 21.444], [9.927, 4.176, 14.089], [9.696, 9.162, 19.468], [1.695, 9.088, 18.605], [3.243, 7.42, 21.451], [3.037, 8.027, 15.568], [4.358, 2.171, 21.731], [7.022, 0.418, 22.838], [0.478, 2.171, 23.219], [9.61, 2.17, 21.743], [1.772, 3.918, 22.841], [5.676, 0.399, 19.096], [3.633, 6.061, 13.073], [8.491, 7.422, 21.446], [5.722, 5.67, 23.208], [1.772, 7.419, 22.842], [5.769, 7.418, 21.25], [0.521, 7.422, 21.258], [4.309, 5.654, 19.572], [3.242, 0.422, 21.444], [4.725, 9.172, 19.649], [9.814, 4.179, 17.24], [1.777, 0.419, 22.843], [1.915, 1.857, 16.302], [8.488, 5.634, 18.208], [9.324, 0.135, 11.458], [9.866, 1.937, 19.6], [7.467, 8.986, 13.693], [0.474, 5.674, 23.21], [7.562, 0.798, 18.389], [8.164, 5.672, 23.261], [4.356, 5.669, 21.733], [10.042, 5.478, 15.564], [5.726, 2.172, 23.205], [6.775, 5.734, 19.35], [4.712, 7.226, 17.367], [0.537, 7.425, 18.986], [6.839, 2.818, 15.411], [8.495, 0.419, 21.452], [0.52, 0.418, 21.262], [5.77, 0.418, 21.252], [8.344, 9.49, 17.738], [9.606, 5.672, 21.737], [8.39, 9.575, 15.828], [10.162, 0.445, 17.416], [3.131, 5.406, 18.859], [4.532, 4.128, 14.584], [2.026, 1.684, 19.187], [9.472, 9.887, 12.543], [4.731, 10.101, 15.184], [2.446, 8.802, 14.602], [6.168, 9.365, 17.709], [7.576, 5.035, 16.23], [8.127, 9.966, 14.523], [5.569, 3.998, 17.023], [5.127, 1.347, 14.032], [3.226, 4.303, 18.023], [7.717, 5.028, 10.303], [2.745, 8.577, 13.263], [6.689, 4.028, 16.204], [2.117, 6.245, 18.761], [7.838, 1.88, 15.184], [3.505, 5.714, 15.976]]}, "notes_on_the_results": {"known_limit": "Where our DFT code holds a lanthanide's 4f shell in the core, it uses pslibrary's PAW files with an added f projector. That projector was set by agreement with VASP, so a repeat in VASP isn't wholly independent. "}, "run_times": ["melt and quench of 2 cells with the learned potential PET-MAD, 64 runs (164 atoms): 3,337 to 7,454 s each on 4 vCPUs (AMD EPYC).", "r²SCAN relaxation in our DFT code, 128 runs (164 atoms): 127 to 736 s each on 16 vCPUs (AMD EPYC, Intel Xeon).", "HSE06 single point in our DFT code, 4 runs (164 atoms): 388 to 731 s each on 16 vCPUs (AMD EPYC, Intel Xeon)."]}